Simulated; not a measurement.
{"formula": "Ta7In", "space_group": "Cmmm", "property": "optical response and colour of a metal", "method": {"name": "r²SCAN", "program": "dft", "known_error": "In our tests on 21 metals, its reflectance near 633 nm missed the measured one by 4 percentage points in the median, but by 19 to 28 in copper, TiN and AuAl₂, and in an earlier test by 38 in VN."}, "notes": ["The spectrum is that of independent particles, without local fields or spin–orbit coupling. The free electrons' damping isn't calculated, but taken as 0.1 eV. The transitions between bands are smeared by 0.1 eV, and their lifetimes, which would smooth peaks and dips, are left out.", "A reflectance is a flat surface's at normal incidence, and the colour is that of its mirror reflection in daylight. They and ε are means over polarisations. The film is free-standing and has that mean ε, and the sunlight is AM1.5G. The sphere is far smaller than the wavelength, and a value for a range is a mean over photon energy.", "The lowest plasmon is taken as the first energy at which ε₁ rises through zero with an ε₂ under 2, or under 5 if that zero is sharp. The strongest peak of energy loss can lie far higher. Over 8 eV ε₁ often grazes zero, so the plasmon can be many eV wide, and another zero could have counted. Its energy hasn't been tested against measurement."], "structure": {"cell": {"a": 6.612, "b": 13.126, "c": 3.395}, "sites": [["Ta", "2a", 0, 0, 0], ["Ta", "4i", 0, 0.2564, 0], ["Ta", "8q", 0.2315, 0.13, 0.5], ["In", "2b", 0.5, 0, 0]], "relaxed_in": "r²SCAN", "starting_structure": "a guess, made by putting other elements into another crystal's structure, and relaxing or resizing it with learned potentials"}, "values": {"unscreened_plasma_energy_of_free_electrons_eV": 4.26, "least_unscreened_plasma_energy_over_polarisations_eV": 3.49, "polarisation_of_plasmon_and_onset": "along c", "lowest_plasmon_eV": 20.92, "interband_onset_eV": null, "reflectance_percent": {"450 nm": 51, "550 nm": 55, "633 nm": 58, "650 nm": 59}, "permittivity_at_633_nm": {"ε1": -2.3, "ε2": 23}, "interband_ε2": {"0.5 eV": 87, "0.75 eV": 58, "1 eV": 48, "1.25 eV": 33, "1.5 eV": 27, "2 eV": 22, "3 eV": 15, "5 eV": 14}, "plasmonic_quality_−ε1/ε2_at_633_nm": 0.1, "colour_CIELAB": {"L*": 79, "a*": 1, "b*": 4, "C*": 4}, "sunlight_absorbed_by_an_opaque_piece_percent": 39, "daylight_through_a_10_nm_film_percent": 21, "width_of_hyperbolic_range_eV": 0.0, "absorption_of_a_small_sphere_in_water_um2_per_um3": {"400 to 700 nm": 14, "700 to 1350 nm": 4.6}, "mean_interband_ε2_from_800_to_2500_nm": 48}, "ground_state": {"method": "r²SCAN", "program": "dft", "energy_above_hull_meV_per_atom": 0, "magnetic_order": "none"}, "notes_on_the_results": {"notes": ["The free electrons' plasma energy is 4.26 eV (3.5 along a, 3.6 along b and 5.4 along c). The plasmon is given for light polarised along c, where the crystal conducts best. That polarisation's ε₁ first rises through zero at 1.69 eV, but with an ε₂ of 24 that is too damped to count as a plasmon. The lowest zero that is sharp, or has little loss, is the plasmon at 20.92 eV.", "For light polarised along c, the ε₂ of the transitions between bands is already over 1 at 0.3 eV, the lowest energy that is looked at, so no onset is given. A clear window, in which it stays under 1 just above the plasmon, is looked for only where the plasmon lies under 5 eV.", "At 633 nm, depending on the polarisation, it reflects 56% along a, 61% along b and 57% along c, a contrast of 4 points by the unrounded values.", "The absorption of a small sphere of it in water has no strong, clear peak between 0.5 and 5 eV, but rises to 36 μm² per μm³ by 5 eV. The sphere's plasmon needs ε₁ near −3.5 and a small ε₂.", "From 2.42 eV to 2.86 eV, ε₁ is negative for one polarisation and positive for another, and that is the widest of several such stretches. But to count as hyperbolic it has to be larger in size than ε₂ in both, and no such range is 0.05 eV wide. Within that stretch it comes nearest at 2.80 eV, where ε is 0.48 + 17i along a, 0.71 + 17i along b and −0.70 + 15i along c."]}, "run_times": {"this_property": ["r²SCAN single point with independent-particle optics (8 atoms, 400 k-points, 79 empty bands): 11 min on 4 vCPUs (AMD EPYC)."]}}